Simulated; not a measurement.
{"formula": "CdSO4", "space_group": "Pmn2_1", "property": "lattice thermal conductivity", "of": {"temperature_K": 600}, "method": {"name": "the phonons' Boltzmann equation with three-phonon, four-phonon and isotope scattering, and wave-like tunnelling between branches, on forces from r²SCAN", "program": "The DFT code, phono3py 4.13 and FourPhonon 1.3, with our own scripts for the force constants", "known_error": "In our tests near 300 K, some in PBEsol, crystals that were too anharmonic for this method or had imaginary modes came out at 0.3 to 4 times the measured value."}, "notes": ["An element's sites are numbered in the order in which the structure lists them.", "Wavevectors q are in the reciprocal axes of the conventional cell.", "The remaining notes are on the crystal's structure and ground state.", "The gap in r²SCAN is typically 20 to 30% too narrow, by our tests."], "caution": "Some of these results are doubtful; see the notes after them.", "structure": {"cell": {"a": 6.578, "b": 4.712, "c": 4.741}, "sites": [["Cd", "2a", 0, 0.1389, 0], ["S", "2a", 0, 0.666, 0.478], ["O", "2a", 0, 0.3593, 0.4181], ["O", "2a", 0, 0.7005, 0.7879], ["O", "4b", 0.1796, 0.8066, 0.3478]], "relaxed_in": "r²SCAN", "starting_structure": "a measured one from the Crystallography Open Database"}, "values": {"conductivity_W_per_m_K": null}, "ground_state": {"method": "r²SCAN", "program": "dft", "energy_above_hull_meV_per_atom": 0, "magnetic_order": "none"}, "notes_on_the_results": {"notes": ["The conductivity isn't settled, since the calculation gives its phonons a mean width of 14.2% of their frequencies, which is too wide for the method, whose limit is 8%. That width may be the method's error, since the crystal has stiff bonds, with phonons up to 1228 cm⁻¹, and where such bonds swing, as in a molecular ion, this method can overstate four-phonon scattering. Without four-phonon scattering, whose calculated rates are unsure once they are so high, the mean width would be 6.4%. The fitted force constants give no imaginary phonon.", "The solution itself came to 0.99 W/(m K), as a mean over directions. That and the figures below may be far off, and count as no values. In our tests, crystals that were too anharmonic mostly came out at 0.4 to 0.9 times their measured conductivities, but CuI at 4 times. The force constants were fitted to the forces in 118 randomly displaced supercells, with Born charges found by perturbation theory with r²SCAN.", "By direction, the solution came to 1.07 W/(m K) along a, 0.95 along b and 0.94 along c.", "The heat capacity is 2.92 MJ/(m³ K). In displacements as large as classical thermal motion's, the cubic forces are 18% of the harmonic ones. The strongest bonds set that figure, which says little of a loosely held atom. Over all the modes, most of which carry little heat, the phonons' widths are on average 14.2% of their frequencies, and would be 6.4% without four-phonon scattering. Four-phonon collisions make 42% of the scattering of those that carry the heat.", "Half of the heat is carried by phonons below 63 cm⁻¹, and nine tenths below 231, in a spectrum that reaches 1228 and whose widest gap runs from 675 to 992. Half is carried by free paths of over 1.8 nm, in modes that hold 1.2% of the heat capacity. Half is carried by phonons that are faster than 2.2 km/s, and half by those that live longer than 0.86 ps. These medians follow whichever modes still carry the heat, so more scattering can raise them.", "By frequency, in steps of 100 cm⁻¹ from zero, the shares of the heat are 78, 12, 4, 0, 1 and 1%, with 4% above 600. By branch, counted from the lowest at each wavevector, the first 6 carry 19, 14, 26, 10, 9 and 3%, and the other 30 together 18%.", "These are the 8 modes with the largest shares of the heat on this mesh of 847 wavevectors, each with its number of equivalent wavevectors, its frequency, speed and lifetime, and their joint share: branch 3 at q = (1/7, 0, 1/11), ×4, 49 cm⁻¹, 4.8 km/s, 3.3 ps, 3.6%; branch 1 at q = (1/7, 0, 1/11), ×4, 19 cm⁻¹, 3.4 km/s, 6.0 ps, 3.3%; branch 3 at q = (0, 0, 1/11), ×2, 32 cm⁻¹, 4.6 km/s, 4.8 ps, 2.6%; branch 3 at q = (1/7, 1/11, 0), ×4, 48 cm⁻¹, 4.2 km/s, 2.8 ps, 2.3%; branch 3 at q = (1/7, 0, 0), ×2, 39 cm⁻¹, 4.6 km/s, 3.6 ps, 2.3%; branch 1 at q = (1/7, 0, 0), ×2, 16 cm⁻¹, 2.2 km/s, 16 ps, 2.3%; branch 1 at q = (0, 0, 1/11), ×2, 12 cm⁻¹, 1.9 km/s, 25 ps, 2.3%; branch 2 at q = (1/7, 0, 0), ×2, 17 cm⁻¹, 2.4 km/s, 12 ps, 2.1%. The modes nearest Γ also stand for the longer waves that the mesh misses, so their shares, and those of the lowest frequencies, depend on the mesh. The four-phonon rates are sampled at random, so the lifetime and share of a mode that is scattered mostly that way can be far off.", "It would be 41% higher without four-phonon scattering, the same with one isotope of each element, and the same by relaxation times. Tunnelling between modes gives 54% of it, or 0.53 W/(m K), which is left out of the shares of the heat above. Our own correction for the longest sound waves, which phono3py's mesh samples poorly, gives 6% of the conductivity. In grains of 100 nm, whose walls scatter every phonon, it is 0.95 W/(m K), or 96% as much. That includes 0.53 W/(m K) of tunnelling, which was calculated again with the walls' scattering added to the modes' widths. Of the heat in those grains, tunnelling aside, half is carried below 69 cm⁻¹ and nine tenths below 240, and the lowest three branches carry 56%. With tunnelling, the conductivity within such a grain is 1.03 W/(m K) along a, 0.92 along b and 0.90 along c. Tunnelling isn't calculated again for the mean values without four-phonon scattering and with one isotope of each element, but is held at 0.53 W/(m K).", "By the fitted force constants, the lowest optical mode at Γ is 64 cm⁻¹, moving the atoms mostly along b, with 87% of its kinetic energy on Cd; and the lowest mode of the waves that double the cell, at q = (1/2, 1/2, 1/2), is 35 cm⁻¹, with 73% of its kinetic energy on Cd and 23% on O (11% on O1 and 10% on O2). Under 40 cm⁻¹ the fit can be off by tens of cm⁻¹, and can hide a weak instability. A mode can be low because its atoms are heavy, so these shares needn't show which atom is held most loosely.", "At 600 K its phonons are strongly damped. Heat then also shifts their frequencies, which is left out, and can change the value by a third or more. The widths and the four-phonon share may be too high, and the conductivity too low, since the crystal has stiff bonds, with phonons up to 1228 cm⁻¹, and where such bonds swing, as in a molecular ion, this method can overstate four-phonon scattering.", "A separate calculation of its harmonic spectrum, by frozen waves, found no imaginary mode at its own wavevectors."]}, "run_times": {"this_property": ["Drawing of randomly displaced supercells: 1 s on 4 vCPUs (AMD EPYC).", "r²SCAN single point, 26 runs: from 8 s to 12 s (both of those: 60 atoms, 2×2×2 k-mesh) on 16 vCPUs (AMD EPYC), summing to 4.3 min.", "r²SCAN single point, 96 runs: from 9 s (36 atoms, 2×2×2 k-mesh) to 24 s (60 atoms, 6 k-points) on 4 vCPUs (AMD EPYC), summing to 26 min.", "r²SCAN DFPT permittivity and Born charges with their ground state (12 atoms, 72 k-points, further k-points of its own for the field's response): 11 s on 16 vCPUs (AMD EPYC).", "phono3py and FourPhonon, phonon Boltzmann transport with three-phonon scattering and randomly sampled four-phonon processes, after a fit of force constants to given forces (12 atoms, 847 three-phonon q-points): 5.0 min on 16 vCPUs (AMD EPYC).", "Together these used 4.2 vCPU-hours."]}}